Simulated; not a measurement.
{"formula": "Y3Au3Sb4", "space_group": "I-43d", "property": "elastic stiffness", "method": {"name": "r²SCAN, from the stresses under strains of about 1% with the atoms relaxed, at 0 K", "program": "dft", "known_error": "In our tests of r²SCAN on semiconductors and insulators without moments, the bulk modulus was typically 6% from the measured one (167 crystals), and the shear modulus 4%, mostly too high (57)."}, "notes": ["The constants are the independent ones, in Voigt's notation.", "The first three moduli are a polycrystal's, as Hill's means of Reuss's and Voigt's bounds, and they give the sound speeds and the Debye temperature. The hydrostatic bulk modulus is a single crystal's, in the limit of zero pressure. The minimum conductivity is Cahill's estimate of what vibrations alone would carry in the same solid fully disordered, at high temperature, and isn't the crystal's.", "An elastically stable crystal can still have unstable vibrations.", "The values leave out spin–orbit coupling."], "caution": "The crystal's structure or ground state is in some doubt; see the notes after the results.", "structure": {"cell": {"a": 9.908}, "sites": [["Y", "12a", 0.375, 0, 0.25], ["Au", "12b", 0.875, 0, 0.25], ["Sb", "16c", 0.0867, 0.0867, 0.0867]], "relaxed_in": "r²SCAN", "starting_structure": "a measured one from the Crystallography Open Database"}, "values": {"bulk_modulus_GPa": 86.2, "shear_modulus_GPa": 42.5, "young_modulus_GPa": 109, "poisson_ratio": 0.29, "elastically_stable": true, "elastic_constants_GPa": {"C11": 141, "C12": 58.6, "C44": 43.3}, "density_g_per_cm3": 9.18, "hydrostatic_bulk_modulus_GPa": 86.2, "bulk_modulus_bounds_GPa": [86.2, 86.2], "shear_modulus_bounds_GPa": [42.5, 42.5], "universal_anisotropy_index": 0.01, "bulk_over_shear_modulus": 2.03, "young_moduli_along_x_y_z_GPa": [107, 107, 107], "linear_compressibilities_along_x_y_z_per_TPa": [3.87, 3.87, 3.87], "longitudinal_sound_speed_km_per_s": 3.94, "transverse_sound_speed_km_per_s": 2.15, "mean_sound_speed_km_per_s": 2.4, "debye_temperature_K": 247, "minimum_lattice_thermal_conductivity_W_per_m_K": 0.55}, "measured": ["Measured: density 9.35 g/cm³ (directly measured density)."], "ground_state": {"method": "r²SCAN", "program": "dft", "energy_above_hull_meV_per_atom": 0, "magnetic_order": "none"}, "notes_on_the_results": {"notes": ["The remaining notes are on the crystal's structure and ground state.", "Without spin–orbit coupling, a narrow gap in r²SCAN of a compound of Sb, Te, Hg or Tl can be too wide as well as too narrow."]}, "run_times": {"this_property": ["r²SCAN relaxation in a fixed cell for the elastic constants, 3 runs (20 atoms, 5×5×5 k-mesh): from 13 s (1 step) to 71 s (5 steps) on 16 vCPUs (AMD EPYC), summing to 2.4 min."]}}